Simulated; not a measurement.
{"formula": "NiRh3Ga2", "space_group": "P-3m1", "property": "relaxed structure and formation energy", "method": {"name": "r²SCAN", "program": "dft", "known_error": "On magnetic metals in our tests, it missed measured formation enthalpies by 0.08 eV per atom and volumes by 2% on average. Its competing phases and elements may have used any of our builds. Put on one zero, their energies agreed within 0.13 meV per atom in nine of ten, but about one magnetic run in fifty ended in another state."}, "notes": ["A learned potential took the relaxation's first steps, and DFT finished it. No distortion of lower symmetry was looked for, except any that an order of spins or orbitals brings, so the crystal may be unstable against one.", "The hull is built from a list of measured and predicted phases of these elements, in the same method. Most of those were relaxed by a learned potential and then loosely by DFT, which in a few left the potential's cell as it was.", "In our tests the cohesive energies of 22 transition metals missed by 0.4 eV per atom on average, and a compound carries its elements' errors in proportion.", "The states at the Fermi level are averaged over about 0.1 eV.", "A label such as Rh1 counts that element's sites, in the structure's order.", "The formation energy is relative to ferromagnetic fcc Ni, fcc Rh and α-Ga.", "Our list of phases has no other structure of this formula, so none was compared.", "r²SCAN can give a metal moments that are too large, or that the real one lacks, and can choose the wrong order."], "values": {"formation_energy_eV_per_atom": -0.539, "energy_above_hull_meV_per_atom": 0, "cohesive_energy_eV_per_atom": 4.98, "band_gap_eV": 0.0, "states_at_fermi_level_per_eV_per_atom": 0.35, "unenhanced_sommerfeld_coefficient_mJ_per_K2_per_mol_of_atoms": 0.84, "density_g_per_cm3": 10.67, "volume_Å3_per_atom": 13.15, "magnetic_order": "ferromagnetic", "kind_of_order_is_decided_in_this_method": true, "net_moment_μB_per_formula_unit": 1.85, "dimensions_of_bonding": 3, "is_polar": false, "nearest_neighbours_Å": {"Rh–Ga": 2.52, "Ni–Rh": 2.58}, "neighbours": {"Ni": "8 Rh at 2.58 Å and 6 Ga at 2.94 Å", "Rh1": "2 Ni at 2.58 Å, 6 Ga at 2.60 Å and 6 Rh at 2.96 Å", "Rh2": "5 Ga (1 at 2.52, 3 at 2.55 and 1 at 2.63 Å), 3 Ni at 2.58 Å and 6 Rh (3 at 2.96 and 3 at 2.99 Å)", "Ga": "8 Rh at 2.52 to 2.63 Å and 3 Ni at 2.94 Å"}, "shortest_distances_of_other_pairs_Å": {"Ga–Ga": 3.05}, "lowest_mixture_of_other_formulas": [{"formula": "NiRh4Ga3", "space_group": "R-3m", "share_of_atoms": 0.667, "formation_energy_eV_per_atom": -0.594, "structure_is_by_analogy": true}, {"formula": "Rh2NiGa", "space_group": "Fm-3m", "share_of_atoms": 0.333, "formation_energy_eV_per_atom": -0.409, "structure_is_from": "the Materials Project"}], "energy_above_that_mixture_meV_per_atom": -7}, "structure": {"cell": {"a": 4.205, "c": 5.152}, "sites": [["Ni", "1a", 0, 0, 0], ["Rh", "1b", 0, 0, 0.5], ["Rh", "2d", "1/3", "2/3", 0.1697], ["Ga", "2d", "1/3", "2/3", 0.6799]], "relaxed_in": "r²SCAN", "before_relaxation": {"source": "a guess, made by putting other elements into another crystal's structure, and relaxing or resizing it with learned potentials", "space_group": "P-3m1", "cell": {"a": 4.206, "c": 5.165}, "sites": [["Ni", "1a", 0, 0, 0], ["Rh", "1b", 0, 0, 0.5], ["Rh", "2d", "1/3", "2/3", 0.1746], ["Ga", "2d", "1/3", "2/3", 0.6842]]}}, "notes_on_the_results": {"notes": ["The relaxed crystal is itself among the listed phases, one built by analogy with a form of TmRh₃Ga₂."]}, "run_times": {"relaxation_and_ground_state": ["The learned potential PET-OMat, first guess at the structure, which DFT may not use (6 atoms): 9 s on 4 vCPUs (AMD EPYC).", "r²SCAN single point, 8 runs: from 11 s (6 atoms, 525 k-points, light settings) to 39 s (6 atoms, 1,152 k-points, spin-polarised) on 4 vCPUs (Intel Xeon), summing to 2.8 min.", "r²SCAN single point, 7 runs (spin-polarised): from 11 s (12 atoms, 288 k-points, light settings) to 60 s (24 atoms, 288 k-points) on 16 vCPUs, summing to 3.7 min.", "r²SCAN relaxation, 3 runs (spin-polarised): from 7 s (6 atoms, 525 k-points, 6 steps) to 84 s (24 atoms, 147 k-points, 5 steps) on 16 vCPUs (AMD EPYC), summing to 2.1 min.", "r²SCAN single point with band energies (6 atoms, 1,152 k-points, bands at 330 k-points, spin-polarised): 11 s on 16 vCPUs (AMD EPYC).", "Together these used 1.8 vCPU-hours."]}}